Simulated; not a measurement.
{"formula": "AsSF", "space_group": "P2_1/m", "property": "point defect", "of": {"defect": "As on S's site"}, "method": {"name": "r²SCAN+rVV10 supercell at one k-point, searched from several starting structures in PBEsol, relaxed in VASP, given its energies by single points in our DFT code, corrected for its size, and set against HSE06's band edges", "program": "VASP 6.6.1 for the supercells' structures, with our DFT code for their energies, our DFT code for the band edges and the permittivity, and pydefect 0.10.1 for the correction", "known_error": "This sort of defect wasn't checked systematically, but donors' levels deeper than 0.1 eV were 0.4 eV from measured ones on average, and anion vacancies' 0.6 eV, and localised holes were up to 0.8 eV too deep; formation energies were 0.5 eV off for Schottky and Frenkel pairs, nearly all in halides, and a like calculation of neutral oxygen vacancies was 0.8 eV off. All those tests but the oxygen vacancies' had VASP's energies for the supercells, and not our DFT code's. The cells weren't relaxed again in our DFT code, which would usually change the energies only slightly. A capture's relaxation and emission peak are more sensitive to that."}, "notes": ["Charges from +1 to −1 were calculated, in a supercell of 48 atoms whose images lie 10.4 Å apart. There, at one mean-value k-point, away from Γ, VASP relaxed nine defect structures with PBEsol, and then, with r²SCAN+rVV10, the best at each charge that the defect held. A relaxation stops, often at its first step in the second functional, once it is predicted to gain under 4 meV more in the first or 8 meV in the second, and that gain is counted. One that runs out of steps may have up to 50 meV left. The size correction (after Kumagai and Oba) uses a static permittivity of 3.9 to 9.7 by axis.", "The remaining notes are on the crystal's structure and ground state.", "The gap in r²SCAN+rVV10 is typically 20 to 30% too narrow, by our tests."], "caution": "Some of these results are doubtful; see the notes after them.", "structure": {"cell": {"a": 4.668, "b": 3.266, "c": 8.117, "beta": 92.7}, "sites": [["As", "2e", 0.2366, 0.25, 0.1702], ["S", "2e", 0.764, 0.25, 0.6393], ["F", "2e", 0.6166, 0.25, 0.1407]], "relaxed_in": "r²SCAN+rVV10", "starting_structure": "a calculated one from the Alexandria database"}, "values": {"host_band_gap_eV": 3.45, "stable_charges": [1, 0, -1], "transition_levels": [{"charges": "+1/0", "above_valence_band_eV": null, "below_conduction_band_eV": null}, {"charges": "0/-1", "above_valence_band_eV": 2.15, "below_conduction_band_eV": 1.29, "kind": "hole localised at the defect"}], "formation_energy_with_fermi_level_at_valence_band_top_eV": {"+1": null, "0": 1.17, "-1": 3.33}, "formation_energy_with_fermi_level_in_mid_gap_eV": 1.17, "growth_for_these_energies": {"favours_the_defect": "most", "chemical_potentials_from_elements_at_0_K_eV": {"As": -0.12, "S": -0.21}, "in_equilibrium_with": ["the phases into which the crystal would decompose, in its place", "solid As₂S₃ from the Materials Project", "solid As₄S₄ from the Materials Project"]}, "opposite_growth": {"chemical_potentials_from_elements_at_0_K_eV": {"As": -0.43, "S": 0.0}, "in_equilibrium_with": ["the phases into which the crystal would decompose, in its place", "elemental S", "solid As₂S₃ from the Materials Project"], "adds_to_formation_energy_eV": 0.52}, "unpaired_electrons": {"+1": null, "0": 1, "-1": 0}, "capture_of_a_carrier": {"charge_before": 0, "captures": "electron", "zero_phonon_line_eV": 1.29, "relaxation_energy_eV": 0.4, "mean_phonon_energy_meV": 35, "huang_rhys_factor": 11.4, "classical_barrier_to_nonradiative_capture_eV": 0.5, "emission_peak_if_radiative_eV": 0.89, "emission_width_at_300_K_eV": 0.36}}, "ground_state": {"method": "r²SCAN+rVV10", "program": "our DFT code", "energy_above_hull_meV_per_atom": 54, "magnetic_order": "none"}, "notes_on_the_results": {"notes": ["Aligned by the mean electrostatic potential, HSE06's valence-band top lies 0.31 eV below r²SCAN+rVV10's, and its conduction-band bottom 0.32 eV above r²SCAN+rVV10's, whose gap is 2.82 eV with the supercell's settings. Unless it is said below, a deep level stays put while those edges move, so its depth changes by that edge's shift.", "The formation energies and levels are from single points in our DFT code with r²SCAN+rVV10, at the same k-point, on the structures that VASP relaxed: the perfect cell's and the defect's at charges of +1, 0 and −1, and also as the trapped hole distorts it. The elements' energies are our DFT code's too, as the chemical potentials are. The structures, the spins, the orbitals that decide which states count and the relaxation that follows a capture are VASP's. So are r²SCAN's own gap and band edges above, and the energy by which the perfect crystal traps a carrier, which therefore compares only roughly with the energies here.", "The level (+1/0) isn't settled, since if the localised hole comes out too deep, it comes out too near the valence band. At the level (0/−1) the hole is localised on a single As (one with 2 As neighbours). Its energy is taken from the orbital that it empties, in the distorted cell with that orbital filled, since r²SCAN would spread it out, and moves with the valence-band top from r²SCAN to HSE06.", "At a charge of −1, it has 2 As at 2.35 Å, where S had 2 As at 2.25 Å, and lies 0.3 Å off the site. At a charge of +1, it has 1 S at 2.38 Å and 2 As at 2.52 to 2.59 Å, where S had 2 As at 2.25 Å, and lies 0.9 Å off the site, and one S atom has moved 0.8 Å towards the defect's site. At a charge of 0 the defect has the localised hole. 63% of its orbital is on one As. The As's 2 bonds to As, of 2.35 Å, lengthen by 0.08 Å. The As moves 0.21 Å relative to those neighbours.", "These energies put the crystal 54 meV per atom above its competing phases of other formulas, so it is taken as level with them, which narrows the chemical potentials' range or fixes them.", "At a charge of 0 the defect can capture an electron from the conduction-band bottom, which frees 1.29 eV. The atoms then move, by 3.9 amu^½ Å in mass-weighted distance, and give 0.40 eV to phonons, so the emission peaks at 0.89 eV. Of that relaxation, 0.14 eV is the correction for the cell's size, mostly for the ions' polarisation beyond it. The motion and its forces are only those within the cell. By the forces that set off that motion, the phonons' mean energy is 35 meV, and so the Huang–Rhys factor is 11. That makes the band 0.28 eV wide at half its height in the cold, and 0.36 eV at 300 K. The two states' parabolas cross 0.50 eV up, which is the classical barrier to capture without light. Any error in HSE06's gap passes into these energies. Stiff modes rule the phonons' mean energy, so the Huang–Rhys factor is a lower bound. The electron is taken from its band's edge, though by this method it first traps itself in this crystal, by 0.60 eV, which would lower the zero-phonon line by as much. In our tests in GaN, this method's emission peaks were 0.15 to 0.9 eV too low.", "At a charge of +1 at least one starting structure didn't settle, or rearranged the whole cell, and is left out.", "F₂ is taken as no richer than at 1000 K and 1 bar, and all else is at 0 K. With the Fermi level less than 0.12 eV below the conduction-band bottom its energy is below zero, so it would form until it had pushed the Fermi level back. No growth is in equilibrium with so unstable a crystal. Its own atoms' chemical potentials are on average 0.05 eV higher than those that are used, and one element's may be many times that, which would shift the formation energies, but not the levels.", "Only the nearest neighbours are listed, so longer bonds may be left out. HSE06 often makes so wide a gap too narrow, by a few tenths of an eV or, in the widest, by over 2 eV, so levels may lie further from one edge or both than is given, and one just inside the true gap may be missed. The edges' error also passes into the formation energies of charged states, and of those with a shallow or localised carrier.", "With two or more holes, this defect may have a lower structure than the search found, since the atoms around it can then bond or move in more ways than were tried. So the values that this is likeliest to change aren't given, and the others are for the structures that were found.", "The remaining notes are on the crystal's structure and ground state.", "The crystal's relaxation began in space group P-1 with 6 atoms in the primitive cell, and ended within 0.03 Å of the higher symmetry of space group P2_1/m.", "Started from a learned potential's guess instead, DFT relaxes the crystal into another form, with space group C2/m and 20.57 Å³ per atom, which is 5 meV per atom lower."]}, "run_times": {"this_property": ["Our DFT code, r²SCAN single point, 2 runs (6 atoms): 9 s (80 k-points) and 17 s (324 k-points) on 4 vCPUs (AMD EPYC).", "Our DFT code, r²SCAN single point with band energies, 3 runs (6 atoms, 80 k-points): from 10 s (bands at 75 k-points) to 12 s (bands at 60 k-points) on 4 vCPUs (AMD EPYC), summing to 33 s.", "Our DFT code, HSE06 single point with band energies (6 atoms, 80 k-points, bands at 6 k-points): 47 s on 16 vCPUs (AMD EPYC).", "Our DFT code, r²SCAN single point with band energies (6 atoms, 144 k-points, bands at 4 k-points): 13 s on 4 vCPUs (Intel Xeon).", "Our DFT code, r²SCAN DFPT Γ-point phonons, permittivity and Born charges with their ground state (6 atoms, 120 k-points, further k-points of its own for the field's response): 19 s on 16 vCPUs (AMD EPYC).", "pydefect, finite-size charge corrections, 14 runs: 1 to 3 s each on 4 vCPUs, summing to 25 s.", "Our DFT code, r²SCAN+rVV10 single point, 5 runs (48 atoms, 1 k-point): from 17 s to 76 s (both of those: charged cell) on 4 vCPUs (Intel Xeon), summing to 3.1 min.", "Our DFT code, r²SCAN+rVV10 single point with band energies, 2 runs (6 atoms, 144 k-points): 10 s (bands at 4 k-points) and 11 s (bands at 18 k-points) on 4 vCPUs (Intel Xeon).", "Its runs, timed or not, include those on the perfect crystal, and any on an element, but not those behind its hull of competing phases."]}}